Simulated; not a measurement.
{"material": "amorphous Ge₁₃Se₈₇", "family": "infrared chalcogenide glasses", "design": {"base": "Se", "second": "Ge", "second_percent": 13, "third": null, "third_percent": 0, "fourth": null, "fourth_percent": 0}, "nominal_atomic_percent": {"Ge": 13.0, "Se": 87.0}, "method": "One cell of this glass, which learned potentials quenched from the melt and DFT then relaxed. One cell's values scatter about the glass's. The melts were cooled under a load, which was chosen to bring six trial glasses near their measured densities. So fast a quench leaves more disorder than a real glass has, and the composition may really crystallise or unmix. VASP then calculated the cells in r²SCAN+rVV10 at one k-point, without spin. A cell counts as relaxed if no force is over 0.15 eV/Å. A learned potential proposes how the ions follow a strain or a field, and directions in which it slides are pinned. That can leave one cell's modulus a fifth too high. The moduli are Voigt's averages, an upper bound. Neighbours are counted within 0.4 Å of the sum of their covalent radii but not across four-membered rings, and their means are over the atoms. The mean bond length averages each kind of bond's median. The formation energy is from the elements' crystals and molecules, whose runs had their own cutoff and k-meshes, with no correction. The electrons' responses are plain r²SCAN's. The spectrum is of independent electrons on a finer mesh, with the empty bands raised by HSE06's shift. Tauc's line is fitted where α is 100,000 to 400,000 per cm. The index is at 1550 nm, from that spectrum alone. The index leaves out the defects' absorption, below the Tauc gap or under 0.25 eV in r²SCAN. A nearly gapless cell's index can be a fifth from the others'.", "check_against_measurements": {"summary": "Against measurements on chalcogenide films and glasses, this method's mean error, and its root-mean-square error in a change, were: density 3% low and 4% (32 cases, and 1 with no value); Young's modulus 14% low and 20% (32 cases); index 7% high and 11% (18 cases); dielectric constant κ 4% high and 24% (8 cases, and 2 with no value); Tauc gap 22% low and 29% (27 cases). Over amorphous materials of all sorts, they were 1% high and 2% for 50 bond lengths, and 1% high and 13% for 53 coordination numbers. Between like materials the Tauc gap did no better than predicting no change. There were too few cases to judge dielectric constant κ. No formation energy or thermal conductivity was compared.", "properties": {"density": {"bar": "met", "least_change_taken_as_resolved": "10%"}, "Young's modulus": {"bar": "missed, with an error in a change of 20%, against a bar of 13% and 44% for predicting no change", "least_change_taken_as_resolved": "22%"}, "refractive index": {"bar": "missed, with an error in a change of 11%, against a bar of 3.5% and 22% for predicting no change", "least_change_taken_as_resolved": "13%"}, "mean bond length": {"bar": "missed, with an error in a change of 2.7% among films, against a bar of 2% and 22% for predicting no change", "least_change_taken_as_resolved": "4%"}, "mean coordination number": {"bar": "missed, with an error in a change of 13% (15% among films), against a bar of 10% and 69% for predicting no change", "least_change_taken_as_resolved": "17%"}}, "failed": {"Tauc gap, between like materials": "an error in a change of 29%, against a bar of 9% and 24% for predicting no change"}}, "atoms_in_the_cell": {"Ge": 13, "Se": 87}, "density_g_per_cm3": 4.248, "youngs_modulus_gpa": 14.858, "mean_coordination": 2.26, "mean_bond_length_angstrom": 2.371, "formation_energy_ev_per_atom": -0.027, "bulk_modulus_gpa": 10.249, "shear_modulus_gpa": 5.904, "failures": [], "structure_from_the_learned_potential": {"cubic_cell_side_angstrom": 14.557, "positions_angstrom": {"Ge": [[11.948, 1.696, 5.061], [4.254, 5.502, 8.374], [7.086, 4.063, 10.102], [11.069, 10.649, 14.322], [0.817, 1.893, 5.766], [10.025, 2.982, 10.102], [3.513, 0.163, 4.338], [11.049, 13.747, 10.087], [13.468, 4.187, 9.989], [8.27, 7.056, 4.477], [1.625, 11.316, 3.589], [8.502, 11.094, 9.91], [13.662, 11.736, 12.06]], "Se": [[10.2, 7.795, 5.686], [9.109, 2.817, 1.754], [8.908, 4.519, 11.541], [1.284, 10.908, 11.506], [14.321, 12.335, 6.37], [0.056, 7.156, 14.235], [13.807, 3.912, 13.962], [12.679, 10.692, 5.933], [9.814, 2.126, 6.007], [11.602, 9.205, 1.597], [3.855, 3.818, 6.737], [5.044, 5.225, 3.434], [5.503, 2.966, 3.053], [2.365, 0.238, 6.416], [8.518, 0.932, 13.135], [5.974, 13.684, 8.393], [3.565, 5.262, 10.638], [5.781, 14.099, 4.749], [13.852, 12.8, 14.176], [3.417, 7.678, 7.903], [8.096, 4.644, 0.665], [3.293, 13.388, 10.832], [0.115, 1.647, 3.444], [2.093, 7.931, 13.378], [7.167, 10.123, 4.645], [13.938, 9.555, 9.186], [9.203, 8.806, 9.903], [0.31, 5.956, 9.289], [10.28, 1.899, 0.002], [13.9, 9.539, 1.581], [12.153, 9.914, 12.351], [8.986, 11.805, 7.65], [2.48, 9.296, 2.56], [13.898, 11.492, 3.013], [9.952, 4.458, 6.089], [1.6, 4.161, 6.093], [6.629, 5.698, 8.446], [6.239, 11.48, 10.619], [0.698, 0.679, 12.74], [5.095, 3.626, 11.367], [2.51, 4.849, 0.877], [10.187, 13.832, 7.856], [0.369, 2.357, 9.568], [8.546, 12.54, 0.974], [7.095, 7.059, 12.52], [0.471, 8.299, 5.744], [13.577, 6.342, 5.733], [5.316, 11.167, 3.696], [13.632, 7.637, 10.422], [8.177, 7.961, 2.268], [13.059, 3.346, 3.738], [6.607, 1.897, 13.886], [4.538, 10.096, 1.749], [5.553, 13.004, 14.041], [2.577, 13.316, 2.655], [11.898, 10.089, 8.075], [11.99, 7.104, 4.239], [13.377, 1.369, 6.955], [5.443, 8.685, 12.816], [13.323, 13.031, 10.099], [9.226, 11.905, 3.22], [5.747, 0.292, 0.865], [1.595, 2.447, 11.582], [3.447, 13.759, 13.137], [11.432, 1.328, 11.081], [6.365, 0.719, 6.679], [12.434, 4.532, 12.135], [2.651, 7.516, 5.663], [11.526, 12.964, 0.132], [9.404, 14.068, 3.976], [8.045, 2.107, 9.117], [6.532, 8.067, 5.747], [11.447, 4.367, 8.732], [9.124, 8.217, 12.181], [8.679, 10.574, 14.237], [9.516, 12.588, 11.439], [0.78, 6.158, 1.727], [1.789, 11.183, 5.97], [8.11, 4.713, 4.544], [4.612, 0.504, 9.812], [11.765, 14.381, 3.627], [5.108, 9.436, 10.611], [4.489, 6.024, 1.285], [3.273, 2.174, 3.086], [9.544, 6.431, 1.123], [2.146, 10.267, 13.595], [13.609, 1.655, 14.289]]}}, "structure_relaxed_by_dft": {"cubic_cell_side_angstrom": 14.51, "positions_angstrom": {"Ge": [[11.941, 1.75, 5.075], [4.247, 5.469, 8.314], [7.108, 4.101, 10.098], [11.046, 10.644, 14.333], [0.864, 1.889, 5.719], [10.047, 2.976, 10.091], [3.559, 0.163, 4.313], [11.026, 13.677, 10.063], [13.535, 4.109, 9.899], [8.317, 7.09, 4.386], [1.592, 11.299, 3.593], [8.466, 11.041, 9.885], [13.646, 11.608, 12.04]], "Se": [[10.363, 7.805, 5.386], [9.004, 2.785, 1.765], [8.987, 4.602, 11.469], [1.278, 10.73, 11.408], [14.25, 12.315, 6.336], [14.391, 7.124, 14.267], [13.824, 3.87, 13.89], [12.6, 10.663, 5.903], [9.811, 2.169, 6.06], [11.493, 9.217, 1.689], [3.861, 3.802, 6.656], [4.986, 5.261, 3.518], [5.526, 3.039, 3.02], [2.462, 0.289, 6.414], [8.368, 0.958, 13.086], [6.064, 13.706, 8.369], [3.564, 5.278, 10.585], [5.829, 14.065, 4.697], [13.92, 12.692, 14.134], [3.454, 7.653, 7.779], [8.006, 4.629, 0.682], [3.179, 13.315, 10.661], [0.133, 1.628, 3.415], [1.923, 7.784, 13.345], [7.186, 10.186, 4.592], [13.78, 9.504, 9.204], [9.173, 8.749, 9.928], [0.361, 5.928, 9.197], [10.177, 1.83, 0.044], [13.811, 9.565, 1.621], [12.126, 9.805, 12.395], [8.962, 11.748, 7.613], [2.412, 9.26, 2.547], [13.793, 11.503, 3.057], [9.901, 4.506, 6.136], [1.619, 4.178, 5.972], [6.624, 5.625, 8.35], [6.2, 11.398, 10.642], [0.744, 0.65, 12.699], [5.121, 3.671, 11.356], [2.286, 4.849, 1.149], [10.078, 13.809, 7.869], [0.503, 2.285, 9.556], [8.652, 12.743, 0.863], [7.03, 7.016, 12.494], [0.425, 8.218, 5.83], [13.492, 6.297, 5.876], [5.258, 11.145, 3.635], [13.511, 7.522, 10.348], [8.093, 7.971, 2.174], [13.057, 3.362, 3.709], [6.456, 1.812, 13.941], [4.461, 10.077, 1.712], [5.614, 12.813, 13.828], [2.559, 13.275, 2.641], [11.784, 10.084, 8.062], [12.063, 6.75, 4.072], [13.402, 1.364, 6.949], [5.332, 8.61, 12.76], [13.302, 12.961, 10.117], [9.146, 12.037, 3.136], [5.55, 0.045, 0.826], [1.693, 2.435, 11.595], [3.475, 13.636, 12.948], [11.418, 1.3, 11.093], [6.42, 0.745, 6.637], [12.479, 4.502, 12.028], [2.64, 7.488, 5.572], [11.567, 12.962, 0.108], [9.382, 14.153, 3.993], [8.042, 2.107, 9.159], [6.714, 8.163, 5.789], [11.49, 4.299, 8.69], [9.027, 8.237, 12.217], [8.637, 10.704, 14.214], [9.497, 12.512, 11.415], [0.581, 6.258, 1.886], [1.75, 11.134, 5.976], [8.09, 4.75, 4.56], [4.61, 0.48, 9.772], [11.763, 14.389, 3.634], [5.045, 9.375, 10.565], [4.28, 6.056, 1.416], [3.328, 2.147, 2.996], [9.485, 6.426, 1.088], [2.131, 10.127, 13.508], [13.577, 1.632, 14.23]]}}, "run_times": ["melt and quench on a learned NEP in LAMMPS, and an anneal on PET-MAD-S 1.6, 6 runs (100 atoms): 1,017 to 1,176 s each on 4 vCPUs (AMD EPYC).", "r²SCAN+rVV10 relaxation in VASP, 6 runs (100 atoms): 419 to 1,394 s each on 16 vCPUs (AMD EPYC, Intel Xeon).", "r²SCAN response to a field in VASP, 4 runs (100 atoms): 1,556 to 2,713 s each on 16 vCPUs (AMD EPYC, Intel Xeon).", "r²SCAN+rVV10 force constants in VASP, 4 runs (100 atoms): 527 to 713 s each on 16 vCPUs (AMD EPYC).", "r²SCAN+rVV10 elastic constants in VASP, 6 runs (100 atoms): 712 to 1,462 s each on 16 vCPUs (AMD EPYC, Intel Xeon).", "HSE06 levels in VASP, 4 runs (100 atoms): 146 to 240 s each on 16 vCPUs (AMD EPYC, Intel Xeon).", "r²SCAN optical spectrum in VASP, 4 runs (100 atoms): 519 to 1,021 s each on 16 vCPUs (AMD EPYC)."]}